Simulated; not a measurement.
{"formula": "LaGaO3", "space_group": "Pnma", "property": "the elastic constants, and the bulk, shear and Young's moduli", "method": {"name": "small strains, starting from the crystal as relaxed in r²SCAN+D3", "program": "our DFT code", "run_in": "r²SCAN+D3", "as_run": ["Our DFT code strained the relaxed crystal, in r²SCAN+D3."], "in_general": "The cell is strained slightly along each independent direction, its atoms are relaxed, and the elastic constants are read from the stresses, in the ground state's own method and magnetic order. The moduli are Hill's means for a dense polycrystal at 0 K. They say how a perfect crystal gives at first, and nothing of when it yields or breaks. Our DFT code, VASP or ABINIT gives the forces and stresses, and our own scripts fit the constants to them. Outside our DFT code they also relax the atoms, and they correct VASP's stress for its cutoff."}, "notes": ["Our DFT code strained the relaxed crystal, in r²SCAN+D3."], "structure": {"cell": {"a": 5.481, "b": 7.754, "c": 5.51}, "sites": [["La", "4c", 0.0184, 0.25, 0.495], ["Ga", "4a", 0, 0, 0], ["O", "4c", -0.0076, 0.25, 0.9311], ["O", "8d", 0.2279, 0.5368, 0.7284]], "relaxed_in": "r²SCAN+D3", "starting_structure": "a measured one from the Crystallography Open Database"}, "values": {"bulk_modulus_in_GPa": 184, "shear_modulus_in_GPa": 90, "Young's_modulus_in_GPa": 232}, "notes_on_the_results": {"notes": ["Elastic constants in GPa (atoms relaxed under strains of about 1%, x along a and y in the plane of a and b): C₁₁ = 302, C₁₂ = 108, C₁₃ = 117, C₂₂ = 275, C₂₃ = 152, C₃₃ = 341, C₄₄ = 107, C₅₅ = 75.8, C₆₆ = 92.2.", "A polycrystal, by Hill's mean: bulk modulus 184 GPa, shear modulus 90.0 GPa, Young's modulus 232 GPa, Poisson's ratio 0.29."]}, "run_times": {"this_calculation": ["Our DFT code, r²SCAN+D3 relaxation in a fixed cell for the elastic constants, 7 runs (20 atoms, 72 k-points): from 17 s (1 step) to 44 s (5 steps) on 16 vCPUs, summing to 3.4 min."]}}